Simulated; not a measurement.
{"material": "amorphous SiO₂/largely crystalline HfO₂ with an oxide layer of 75% P and 25% Sr", "family": "dipole layers between amorphous silica and largely crystalline hafnia", "design": {"dopant": "Sr", "codopant": "P", "share": 75}, "added_cations_1e14_per_cm2": {"P": 5.44, "Sr": 1.81}, "method": "Learned potentials made this structure. NEP89 quenched the two films, and PET-MAD relaxed them, and then, with every mass set to 25 u, melted the middle of the stack at 5000 K, held it at 3200 K for 4.5 ps, cooled it to 1400 K in 9 ps and then to 100 K, and relaxed it. r²SCAN at 500 eV (PAW, Γ point, dipole correction) then relaxed it for up to 12 steps, towards 0.12 eV/Å. Atoms tagged 0 stayed where the potentials put them, and those tagged 2 moved as one body. The undoped stacks' and crystalline oxides' values were calculated beforehand in the DFT code, with the same PAW files. A threshold shift is the vacuum step of a blank, which is the same stack with a layer of HfO₂, less this stack's. In trials with P alone, no chain of bonds joined the silica to the hafnia in 3 of 16 cells. The shift of such a cell is that of two separate faces with the oxide between them, and not of a bonded gate stack.", "check_against_measurements": "This method missed its check: for six elements, differences between mean shifts were 0.32 V off, where 0.25 was allowed and predicting no change gives 0.44. That supports a large change's direction, and not its size. The other quantities are unchecked. No measured shift was compared for P. Measured with Sr alone, in other stacks: the most negative of five caps of unknown dose (Kirsch et al., Applied Physics Letters, 2008), whose shifts were 0.25 to 0.6 V in size (Sivasubramani et al., VLSI Symposium 2007).", "limits": "There is no silicon channel, gate metal or fixed charge, and the layer was put at the interface by hand. The potentials have no explicit long-range electrostatics. PET-MAD's energies favour large dipoles more than r²SCAN's do, so it probably exaggerates differences between layers. The slab's free faces can set its gap. The melt's height is fixed by an assumed volume for each oxide, which the added thickness mostly repeats.", "note": "This is one small glass. Its step scatters from glass to glass by 0.6 to 1.2 V, depending on the layer, so only the mean of many is a prediction. A state's shares are as the DFT code divides it among the atoms, and another division would give other shares.", "zero_of_the_shifts": "The blank only adds HfO₂ to HfO₂, which should shift nothing, yet its vacuum step lies 0.26 ± 0.05 V from that of the stack with no layer, for an unknown cause. So the zero of these shifts is unsure by about that much, and those from the blank were mostly more negative than the measured ones.", "threshold_shift_of_all_cells_V": {"mean": -0.526, "standard_error": 0.096, "cells": 126, "mean_from_the_stack_with_no_layer": -0.262}, "r2SCAN": {"vacuum_step_hafnia_less_silica_eV": -0.356, "slab_gap_eV": 4.257, "highest_filled_state_shares": {"Si": 0.0, "O": 0.94, "Hf": 0.05, "P": 0.0, "Sr": 0.0}, "lowest_empty_state_shares": {"Si": 0.0, "O": 0.45, "Hf": 0.55, "P": 0.0, "Sr": 0.0}, "threshold_shift_V": -1.184, "largest_force_left_eV_per_angstrom": 0.781, "dopants": {"P": {"effective_coordination_number": 3.79, "oxygen_bond_angstrom": 1.537, "share_of_its_oxygens_on_Si": 0.29, "share_of_its_oxygens_on_Hf": 0.38}, "Sr": {"effective_coordination_number": 5.13, "oxygen_bond_angstrom": 2.511, "share_of_its_oxygens_on_Si": 0.09, "share_of_its_oxygens_on_Hf": 0.73}}, "Si_O_Si_bridges": 44, "oxygens_on_one_Si": 8, "O_O_bonds": 0}, "structure_from_the_learned_potentials": {"cell_angstrom": [10.5, 10.5, 31.0], "elements": "Si O Si O O O O Si Si Si O Si Si O O O O O Si O O O Si Si O O Si O O Si Si O Si O O O O O Si O O Si O O O O O Si Si O O O O Si Si O O O O O O Si Si O O O O Si O Si O O O Hf Hf O Hf Hf O Hf Hf O O O O O O O O O Hf Hf Hf O O O O O O O Hf Hf Hf Hf O O O O Hf O O O Hf O O Hf O O O O O Hf O O O O O Hf O O O O Hf O Hf Hf Hf Hf O O O O O Hf P Sr O O O O O O O O P O Sr O P O O O O O O P P P O", "tags": "1111100100001101100111010101011000010011100001010010110000011100101110112221112112112111112221111212111212121111121222121121221211121111121112211111111111111111111111111", "positions_angstrom": [[6.351, 6.872, 10.072], [10.231, 8.497, 13.72], [1.003, 3.58, 10.952], [3.625, 1.03, 12.68], [7.358, 0.248, 10.411], [4.228, 0.771, 6.444], [3.615, 0.023, 8.798], [10.179, 6.043, 10.513], [8.544, 1.323, 6.56], [1.654, 8.799, 7.064], [7.317, 7.693, 6.541], [6.32, 3.353, 6.596], [6.992, 3.336, 13.878], [7.145, 3.314, 10.327], [10.498, 6.438, 8.985], [6.586, 5.788, 11.269], [8.88, 5.142, 10.458], [3.289, 8.769, 6.895], [4.272, 9.977, 7.413], [6.628, 8.352, 10.604], [0.907, 0.711, 12.592], [7.985, 7.784, 15.052], [1.027, 1.058, 6.275], [5.734, 2.966, 9.642], [3.034, 5.487, 8.461], [5.075, 1.826, 10.606], [7.544, 6.204, 7.183], [10.065, 7.275, 11.592], [8.376, 9.32, 8.424], [5.13, 1.412, 12.189], [7.628, 4.539, 11.237], [3.107, 3.1, 7.57], [0.102, 6.146, 7.405], [7.594, 2.522, 6.011], [7.888, 10.376, 6.144], [10.202, 2.635, 11.168], [9.104, 5.886, 6.876], [1.35, 9.315, 8.606], [2.253, 1.368, 11.965], [9.818, 0.185, 10.381], [0.721, 5.108, 11.303], [2.081, 4.222, 8.105], [1.308, 1.248, 7.88], [0.946, 4.78, 7.098], [2.177, 1.953, 5.497], [2.154, 2.987, 11.916], [8.712, 1.345, 8.204], [6.929, 9.628, 11.533], [7.343, 9.203, 7.144], [6.665, 4.953, 6.603], [5.725, 2.624, 13.114], [1.139, 9.95, 6.017], [5.863, 10.483, 12.382], [3.9, 5.593, 9.833], [8.544, 0.18, 9.328], [5.803, 9.532, 7.536], [6.145, 2.661, 8.074], [0.892, 7.412, 6.755], [7.179, 6.339, 8.762], [7.939, 3.96, 12.706], [1.389, 3.58, 9.4], [10.101, 1.108, 11.692], [2.012, 0.276, 8.992], [4.918, 3.121, 5.759], [3.136, 5.741, 11.268], [10.025, 1.533, 5.915], [2.006, 0.892, 10.441], [8.65, 8.858, 14.079], [4.748, 4.224, 9.801], [3.613, 2.255, 6.27], [4.808, 6.894, 9.623], [7.949, 9.046, 12.647], [2.073, 9.621, 23.654], [9.079, 7.95, 24.785], [0.34, 5.513, 23.176], [0.252, 6.302, 21.206], [9.102, 2.649, 22.585], [9.021, 2.861, 18.731], [9.088, 4.524, 23.682], [4.087, 5.629, 19.2], [5.503, 8.007, 21.135], [7.33, 6.705, 24.912], [5.654, 7.063, 19.388], [7.347, 3.581, 22.173], [5.577, 1.557, 24.359], [5.638, 9.815, 19.81], [3.603, 8.929, 21.097], [1.56, 6.337, 16.797], [2.312, 0.842, 16.821], [0.579, 8.928, 21.198], [3.82, 0.222, 24.192], [7.321, 0.221, 24.203], [5.576, 7.958, 24.778], [7.352, 1.08, 22.334], [3.805, 3.585, 22.135], [0.324, 0.279, 18.236], [3.494, 7.418, 17.973], [3.831, 9.144, 25.495], [7.362, 3.875, 18.023], [9.08, 1.554, 24.375], [7.337, 0.326, 20.419], [0.086, 5.515, 18.887], [3.878, 0.391, 20.349], [3.84, 5.516, 23.175], [7.372, 6.321, 21.256], [2.078, 1.558, 24.357], [7.275, 8.91, 21.494], [2.068, 7.051, 22.978], [7.371, 5.701, 19.19], [2.074, 1.463, 20.65], [4.201, 4.155, 17.893], [3.925, 0.997, 22.348], [2.083, 2.579, 22.526], [5.59, 4.53, 23.672], [5.706, 4.518, 19.927], [0.318, 0.22, 24.202], [5.57, 7.05, 22.972], [3.829, 6.703, 24.915], [2.52, 9.984, 18.972], [0.325, 9.14, 25.503], [7.344, 1.446, 18.688], [5.695, 2.917, 18.703], [7.319, 9.142, 25.503], [3.875, 6.342, 21.243], [2.089, 4.528, 23.673], [0.33, 6.699, 24.921], [5.47, 1.872, 20.539], [7.344, 5.514, 23.174], [0.365, 3.584, 22.152], [9.016, 4.509, 19.839], [6.908, 4.504, 14.971], [5.578, 9.622, 23.643], [0.312, 0.292, 20.467], [9.03, 9.807, 20.047], [8.082, 5.919, 15.848], [9.055, 7.916, 21.06], [5.576, 2.651, 22.562], [2.075, 7.953, 24.783], [1.694, 8.938, 16.889], [0.295, 3.576, 18.245], [0.238, 1.03, 22.384], [9.082, 7.046, 22.977], [9.073, 9.617, 23.657], [1.999, 7.407, 20.926], [1.997, 7.511, 17.615], [2.528, 4.133, 15.835], [9.266, 1.831, 20.494], [6.876, 6.442, 17.271], [4.145, 2.223, 15.892], [7.689, 2.057, 14.68], [10.184, 1.844, 15.015], [8.956, 7.032, 19.295], [8.925, 1.083, 12.828], [4.302, 1.341, 18.264], [0.152, 7.122, 13.078], [2.975, 5.225, 13.758], [5.884, 8.626, 17.486], [10.072, 6.016, 13.889], [8.99, 1.249, 14.408], [2.131, 5.561, 19.614], [8.676, 10.288, 14.907], [4.203, 7.351, 12.896], [4.549, 10.214, 16.36], [1.111, 7.65, 18.875], [9.466, 5.578, 17.156], [1.663, 10.283, 17.758], [3.147, 6.345, 12.77], [3.959, 1.025, 16.749], [1.69, 7.201, 12.872]]}, "structure_after_r2SCAN": {"cell_angstrom": [10.5, 10.5, 31.0], "elements": "Si O Si O O O O Si Si Si O Si Si O O O O O Si O O O Si Si O O Si O O Si Si O Si O O O O O Si O O Si O O O O O Si Si O O O O Si Si O O O O O O Si Si O O O O Si O Si O O O Hf Hf O Hf Hf O Hf Hf O O O O O O O O O Hf Hf Hf O O O O O O O Hf Hf Hf Hf O O O O Hf O O O Hf O O Hf O O O O O Hf O O O O O Hf O O O O Hf O Hf Hf Hf Hf O O O O O Hf P Sr O O O O O O O O P O Sr O P O O O O O O P P P O", "tags": "1111100100001101100111010101011000010011100001010010110000011100101110112221112112112111112221111212111212121111121222121121221211121111121112211111111111111111111111111", "positions_angstrom": [[6.354, 6.863, 10.068], [10.201, 8.582, 13.647], [0.981, 3.599, 10.936], [3.542, 0.926, 12.588], [7.244, 0.294, 10.262], [4.228, 0.771, 6.444], [3.615, 0.023, 8.798], [10.162, 6.05, 10.499], [8.544, 1.323, 6.56], [1.654, 8.799, 7.064], [7.317, 7.693, 6.541], [6.32, 3.353, 6.596], [6.711, 3.32, 13.694], [7.096, 3.304, 10.312], [10.498, 6.438, 8.985], [6.593, 5.786, 11.269], [8.873, 5.133, 10.466], [3.289, 8.769, 6.895], [4.272, 9.977, 7.413], [6.636, 8.338, 10.598], [0.81, 0.815, 12.67], [7.824, 7.836, 14.674], [1.027, 1.058, 6.275], [5.686, 2.966, 9.618], [3.034, 5.487, 8.461], [4.951, 1.764, 10.43], [7.544, 6.204, 7.183], [10.078, 7.362, 11.482], [8.376, 9.32, 8.424], [4.997, 1.365, 12.014], [7.614, 4.514, 11.221], [3.107, 3.1, 7.57], [0.102, 6.146, 7.405], [7.594, 2.522, 6.011], [7.888, 10.376, 6.144], [10.159, 2.688, 11.157], [9.104, 5.886, 6.876], [1.35, 9.315, 8.606], [2.166, 1.344, 11.95], [9.707, 0.228, 10.49], [0.707, 5.128, 11.301], [2.081, 4.222, 8.105], [1.308, 1.248, 7.88], [0.946, 4.78, 7.098], [2.177, 1.953, 5.497], [2.143, 2.963, 11.854], [8.712, 1.345, 8.204], [6.888, 9.693, 11.41], [7.343, 9.203, 7.144], [6.665, 4.953, 6.603], [5.561, 2.693, 12.748], [1.139, 9.95, 6.017], [5.786, 10.476, 12.264], [3.889, 5.622, 9.828], [8.544, 0.18, 9.328], [5.803, 9.532, 7.536], [6.145, 2.661, 8.074], [0.892, 7.412, 6.755], [7.179, 6.339, 8.762], [7.901, 3.885, 12.679], [1.368, 3.584, 9.387], [10.003, 1.201, 11.765], [2.012, 0.276, 8.992], [4.918, 3.121, 5.759], [3.082, 5.863, 11.211], [10.025, 1.533, 5.915], [1.884, 0.806, 10.46], [8.606, 8.976, 13.914], [4.726, 4.242, 9.829], [3.613, 2.255, 6.27], [4.819, 6.904, 9.603], [8.07, 9.322, 12.445], [2.251, 9.602, 22.799], [9.257, 7.931, 23.929], [0.518, 5.494, 22.321], [0.424, 6.282, 20.349], [9.279, 2.631, 21.705], [9.232, 2.843, 17.734], [9.266, 4.505, 22.827], [4.28, 5.619, 18.412], [5.676, 8.026, 20.307], [7.507, 6.686, 24.057], [5.783, 7.07, 18.601], [7.523, 3.569, 21.321], [5.755, 1.539, 23.504], [5.802, 9.808, 18.99], [3.753, 8.928, 20.256], [1.498, 6.328, 16.081], [2.487, 0.809, 15.958], [0.747, 8.933, 20.39], [3.998, 0.203, 23.336], [7.499, 0.203, 23.348], [5.754, 7.939, 23.923], [7.551, 1.066, 21.471], [3.981, 3.572, 21.279], [0.506, 0.26, 17.379], [3.602, 7.335, 17.068], [4.009, 9.125, 24.639], [7.504, 3.828, 17.207], [9.257, 1.535, 23.52], [7.524, 0.317, 19.542], [0.253, 5.514, 18.154], [4.054, 0.378, 19.504], [4.018, 5.498, 22.32], [7.562, 6.306, 20.426], [2.256, 1.539, 23.502], [7.464, 8.905, 20.642], [2.246, 7.032, 22.123], [7.575, 5.635, 18.424], [2.247, 1.449, 19.796], [4.302, 4.07, 17.2], [4.098, 0.987, 21.496], [2.262, 2.56, 21.671], [5.768, 4.512, 22.816], [5.894, 4.495, 19.128], [0.496, 0.201, 23.346], [5.748, 7.031, 22.117], [4.007, 6.684, 24.06], [2.722, 9.964, 18.102], [0.503, 9.121, 24.648], [7.519, 1.41, 17.818], [5.864, 2.893, 17.899], [7.497, 9.124, 24.648], [4.043, 6.333, 20.416], [2.266, 4.509, 22.818], [0.508, 6.68, 24.066], [5.654, 1.849, 19.702], [7.522, 5.495, 22.319], [0.547, 3.572, 21.294], [9.21, 4.418, 18.997], [6.567, 4.552, 14.657], [5.756, 9.604, 22.787], [0.468, 0.298, 19.618], [9.217, 9.785, 19.191], [8.1, 5.823, 15.197], [9.244, 7.926, 20.224], [5.758, 2.637, 21.715], [2.253, 7.934, 23.928], [1.831, 8.906, 16.048], [0.584, 3.605, 17.433], [0.397, 1.024, 21.528], [9.26, 7.028, 22.121], [9.251, 9.598, 22.802], [2.183, 7.437, 20.104], [2.094, 7.485, 16.819], [2.383, 3.896, 15.644], [9.464, 1.819, 19.569], [6.952, 6.386, 16.624], [4.283, 2.269, 15.134], [7.216, 1.968, 14.565], [9.588, 2.116, 15.389], [9.154, 7.008, 18.477], [8.879, 1.319, 12.942], [4.48, 1.281, 17.43], [0.084, 7.213, 12.988], [2.82, 5.093, 13.588], [5.926, 8.522, 16.591], [9.841, 6.111, 13.678], [8.645, 1.362, 14.499], [2.309, 5.59, 18.78], [8.557, 10.336, 14.864], [4.129, 7.274, 13.04], [4.748, 10.247, 15.437], [1.28, 7.714, 18.107], [9.456, 5.38, 16.471], [1.838, 10.25, 16.911], [3.069, 6.303, 12.77], [4.146, 1.016, 15.916], [1.616, 7.2, 12.897]]}, "run_times": ["melt and quench of 2 cells with the learned potential PET-MAD, 64 runs (169 atoms): 3,320 to 8,867 s each on 4 vCPUs (AMD EPYC).", "r²SCAN relaxation, 127 runs (169 atoms): 142 to 1,340 s each on 16 vCPUs (AMD EPYC, Intel Xeon).", "HSE06 single point, 4 runs (169 atoms): 420 to 1,516 s each on 16 vCPUs (AMD EPYC, Intel Xeon)."]}